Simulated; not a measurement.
{"formula": "MgHg2Te3", "space_group": "Cmc2_1", "property": "spontaneous polarisation and its reversal", "method": {"name": "r²SCAN+rVV10, with a search for a non-polar structure from which the Berry phase could be followed, at 0 K", "program": "The DFT code, with our own scripts for that search", "known_error": "In our tests on eight crystals a second program repeated the reference's energy within about 4 meV per atom, but those references all had sound paths to their crystals, and lay less than 200 meV per atom above them."}, "notes": ["The reference was relaxed with its symmetry held, and is given with its own axes, origin and order of sites.", "Of six far references that were found, DFT was given only the two that a learned potential, PET-OMat, chose after relaxing each itself. No value here is the potential's.", "The values leave out spin–orbit coupling.", "The remaining notes are on the crystal's structure and ground state.", "Without spin–orbit coupling, a narrow gap in r²SCAN+rVV10 of a compound of Sb, Te, Hg or Tl can be too wide as well as too narrow.", "With spin–orbit coupling a gap in r²SCAN+rVV10 is usually too narrow, so it needn't be nearer the real one than the gap without."], "caution": "Some of these results are doubtful; see the notes after them.", "structure": {"cell": {"a": 13.738, "b": 7.936, "c": 7.547}, "sites": [["Mg", "4a", 0, 0.1654, 0], ["Hg", "8b", 0.167, 0.3314, 0.4991], ["Te", "4a", 0, 0.1616, 0.3684], ["Te", "8b", 0.1642, 0.3326, 0.8743]], "relaxed_in": "r²SCAN+rVV10", "starting_structure": "a calculated one from the Open Quantum Materials Database"}, "values": {"spontaneous_polarisation_μC_per_cm2": null, "switching_barrier_upper_bound_meV_per_atom": null, "polar_well_depth_upper_bound_meV_per_atom": null, "ideal_switching_field_upper_bound_MV_per_cm": null, "reference_energy_above_the_crystal_meV_per_atom": 143, "reference_structure": {"space_group": "Cmcm", "cell": {"a": 14.44, "b": 8.332, "c": 6.716}, "sites": [["Mg", "4c", 0, 0.1658, 0.25], ["Hg", "8g", 0.1684, 0.6664, 0.25], ["Te", "4c", 0, 0.8335, 0.25], ["Te", "8g", 0.1654, 0.333, 0.25]]}}, "ground_state": {"method": "r²SCAN+rVV10", "program": "dft", "energy_above_hull_meV_per_atom": 18, "magnetic_order": "none"}, "notes_on_the_results": {"notes": ["No polarisation or barrier is given. The reference is a non-polar structure halfway to the reversed crystal, but it has no gap, or one under 0.15 eV, in r²SCAN+rVV10 (whose gaps are usually too narrow). Each atom is taken straight to a nearby place of its kind in the reversed copy, so routes on which a group turns far, and most on which layers slide, aren't tried.", "With no path to it, a reference this high says little of how firmly the crystal is polar, and no depth is given for the polar well.", "The search went on to far references, which take a large shear, or a shift of over 1.2 Å for some atom or 0.56 Å as a root mean square. Their paths' values are printed only for comparison, since a real crystal may well not switch by so long a route.", "A far one, in space group C2/c, lies 113 meV per atom above the crystal. Its unrelaxed path's barrier is 154 meV per atom, and it carries 43.8 μC/cm².", "A far one, in space group C2/c, lies 161 meV per atom above the crystal. Its unrelaxed path's barrier is 186 meV per atom, and it carries 14.4 μC/cm²."]}, "run_times": {"this_property": ["r²SCAN+rVV10 relaxation, 7 runs (12 atoms): from 12 s (48 k-points, 5 steps) to 25 s (50 k-points, 13 steps) on 16 vCPUs (AMD EPYC), summing to 2.3 min.", "The learned potential PET-OMat, screening of polarisation-switching paths (12 atoms, 6 paths): 25 s on 4 vCPUs (Intel Xeon).", "r²SCAN+rVV10 single point, 2 runs (12 atoms): 8 s (105 k-points) and 11 s (5×5×5 k-mesh) on 16 vCPUs (AMD EPYC).", "r²SCAN+rVV10 single point with band energies, 5 runs (12 atoms): from 12 s (75 k-points, bands at 72 k-points) to 20 s (60 k-points, bands at 117 k-points) on 16 vCPUs (AMD EPYC), summing to 77 s.", "r²SCAN+rVV10 single point with Berry-phase polarisation, 19 runs (12 atoms, 4×4×4 k-mesh): 76 s to 2.4 min each on 4 vCPUs (AMD EPYC), summing to 36 min.", "Together these used 3.4 vCPU-hours."]}}